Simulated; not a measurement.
{"formula": "Ba4In2Te2Se5", "space_group": "P4/mbm", "property": "point defect", "of": {"defect": "interstitial H"}, "method": {"name": "r²SCAN+rVV10 supercell at one k-point, searched from several starting structures in PBEsol, corrected for its size, and set against HSE06's band edges", "program": "VASP 6.6.1, with our DFT code for the band edges and the permittivity, and pydefect 0.10.1 for the correction", "known_error": "Hydrogen's levels were 0.07 eV from measured ones on average in eight semiconductors; formation energies were 0.5 eV off for Schottky and Frenkel pairs, nearly all in halides, and a like calculation of neutral oxygen vacancies was 0.8 eV off."}, "notes": ["Charges from +1 to −1 were calculated, in a supercell of 52 atoms whose images lie 12.2 Å apart. There, at one mean-value k-point, away from Γ, VASP relaxed 13 defect structures with PBEsol, and then, with r²SCAN+rVV10, the best at each charge that the defect held. A relaxation stops, often at its first step in the second functional, once it is predicted to gain under 4 meV more in the first or 8 meV in the second, and that gain is counted. One that runs out of steps may have up to 50 meV left. The size correction (after Kumagai and Oba) uses a static permittivity of 13.3 to 14.2 by axis.", "H₂ is taken as no richer than at 1000 K and 1 bar, and all else is at 0 K.", "Only its likeliest places were calculated, so a lower one may have been missed. Only the nearest neighbours are listed, so longer bonds may be left out. HSE06 often makes so wide a gap too narrow, by a few tenths of an eV or, in the widest, by over 2 eV, so levels may lie further from one edge or both than is given, and one just inside the true gap may be missed. The edges' error also passes into the formation energies of charged states, and of those with a shallow or localised carrier.", "The remaining notes are on the crystal's structure and ground state.", "The gap in r²SCAN+rVV10 is typically 20 to 30% too narrow, by our tests.", "With spin–orbit coupling a gap in r²SCAN+rVV10 is usually too narrow, so it needn't be nearer the real one than the gap without."], "caution": "The crystal's structure or ground state is in some doubt; see the notes after the results.", "values": {"host_band_gap_eV": 2.67, "stable_charges": [1, -1], "transition_levels": [{"charges": "+1/-1", "above_valence_band_eV": 1.84, "below_conduction_band_eV": 0.82}], "formation_energy_with_fermi_level_at_valence_band_top_eV": {"+1": 0.03, "-1": 3.71}, "formation_energy_with_fermi_level_in_mid_gap_eV": 1.36, "growth_for_these_energies": {"favours_the_defect": "most", "chemical_potentials_from_elements_at_0_K_eV": {"H": -0.71}, "in_equilibrium_with": ["H₂ gas at 1000 K and 1 bar"]}}, "structure": {"cell": {"a": 8.605, "c": 11.338}, "sites": [["Ba", "4e", 0, 0, 0.2867], ["Ba", "4g", 0.155, 0.655, 0], ["In", "4f", 0, 0.5, 0.345], ["Te", "4h", 0.1815, 0.6815, 0.5], ["Se", "2a", 0, 0, 0], ["Se", "8k", 0.3408, 0.8408, 0.1977]], "relaxed_in": "r²SCAN+rVV10", "starting_structure": "a calculated one from the Materials Project"}, "ground_state": {"method": "r²SCAN+rVV10", "program": "our DFT code", "energy_above_hull_meV_per_atom": 0, "magnetic_order": "none"}, "notes_on_the_results": {"notes": ["Aligned by the mean electrostatic potential, HSE06's valence-band top lies 0.30 eV below r²SCAN+rVV10's, and its conduction-band bottom 0.19 eV above r²SCAN+rVV10's, whose gap is 2.17 eV with the supercell's settings. These values leave out spin–orbit coupling, which narrows the ground state's gap by 0.14 eV. Unless it is said below, a deep level stays put while those edges move, so its depth changes by that edge's shift.", "The level (+1/−1) takes more than one electron at once (negative U), and there the charge 0 lies 0.26 eV higher with its electron self-trapped (and its self-interaction taken out).", "At a charge of +1, it has 1 Se at 1.51 Å. At a charge of −1, it has 1 In at 1.89 Å and 2 Ba at 2.62 Å.", "The following capture's numbers are only for information, and aren't settled, since one of its two states is never stable. At a charge of 0 the defect can capture a hole from the valence-band top, which frees 2.10 eV. The atoms then move, by 4.6 amu^½ Å in mass-weighted distance, and give 0.56 eV to phonons, so the emission peaks at 1.54 eV. Of that relaxation, 0.14 eV is the correction for the cell's size, mostly for the ions' polarisation beyond it. The motion and its forces are only those within the cell. By the forces that set off that motion, the phonons' mean energy is 35 meV, and so the Huang–Rhys factor is 16. That makes the band 0.33 eV wide at half its height in the cold, and 0.43 eV at 300 K. The two states' parabolas cross 1.1 eV up, which is the classical barrier to capture without light. Any error in HSE06's gap passes into these energies. This capture is at the level (+1/0), 2.10 eV above the valence-band top and 0.57 eV below the conduction-band bottom. That isn't among the levels above, since the state at a charge of 0 misses being stable by 0.26 eV where it comes nearest. In that state the electron traps itself. 34% of its orbital is on one In, with 25% in all on two Te and 18% in all on two Se nearby. The In's 2 bonds to Se, of 2.57 Å, lengthen by 0.10 Å, and its 2 bonds to Te, of 2.83 Å, lengthen by 0.16 Å.", "With the Fermi level at the valence-band top, the formation energy is 2.13 eV at a charge of 0. By these runs that charge is never stable.", "The remaining notes are on the crystal's structure and ground state.", "The ground state's band edges weren't searched for again with spin–orbit coupling, so its gap with that may be too wide."]}, "run_times": {"this_property": ["Our DFT code, r²SCAN single point, 2 runs (26 atoms): 15 s (18 k-points) and 37 s (54 k-points) on 4 vCPUs (Intel Xeon 6975P-C).", "Our DFT code, r²SCAN single point with band energies, 3 runs (26 atoms, 18 k-points): from 27 s (bands at 4 k-points) to 97 s (bands at 16 k-points) on 4 vCPUs, summing to 2.8 min.", "Our DFT code, r²SCAN single point with band energies (26 atoms, 18 k-points, bands at 25 k-points): 4 s on one H100 GPU.", "Our DFT code, HSE06 single point with band energies (26 atoms, 18 k-points, bands at 3 k-points): 3.9 min on 32 vCPUs (AMD EPYC).", "Our DFT code, r²SCAN single point with band energies (26 atoms, 32 k-points, bands at 4 k-points): 33 s on 4 vCPUs (Intel Xeon 6975P-C).", "Our DFT code, r²SCAN DFPT Γ-point phonons, permittivity and Born charges with their ground state (26 atoms, 36 k-points, further k-points of its own for the field's response): 2.1 min on 16 vCPUs (AMD EPYC).", "pydefect, finite-size charge corrections, 18 runs: 2 to 4 s each on 4 vCPUs (AMD EPYC), summing to 39 s.", "Its runs, timed or not, include those on the perfect crystal, and any on an element, but not those behind its hull of competing phases."]}}